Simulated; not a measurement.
{"material": "amorphous Ti₇₅Ta₂₅ oxide", "nominal_atomic_percent": {"O": 68.0, "Ta": 8.0, "Ti": 24.0}, "how_its_cells_were_made": "The learned potential PET-MAD-S 1.6 cooled 6 melts of about 100 atoms (starting temperature 3600 to 4300 K) at 79 to 94 K/ps, with its pressure corrected to DFT's, to 45% of their starting temperature, and then to 300 K in a few ps. VASP, in r²SCAN+rVV10 without spin, then relaxed each glass's atoms and volume at 0 K. Springs kept the hot anions from pairing. So fast a quench leaves more disorder than a real glass has, and the composition may really crystallise or unmix.", "cells": 6, "density": {"method": "The volume that VASP's r²SCAN+rVV10 gave after the learned potential's quench.", "known_error": "It was 4% from the measured density (root mean square) in 45 oxide glasses and dense films.", "g_per_cm3": 5.08}, "thermal_conductivity": {"method": "Calculated by the harmonic theory of Allen and Feldman, in r²SCAN+rVV10 without spin, by our plane-wave PAW DFT code. That relaxed each cell's atoms again at its volume, to 0.003 eV/Å, and found its force constants by perturbation theory, at 500 eV and Γ. They were interpolated to 4×4×4 wavevectors, with the long-ranged forces of the Born charges. A mode's diffusivity sums its couplings to the others by the heat flux, and we gave that sum's delta function a Gaussian's standard deviation of 1.2 meV, which is four spacings of the lower half of the modes. The modes have Bose–Einstein statistics, and the structure is frozen at every temperature. Anharmonicity, the long free paths of sound waves, any electrons' heat and a film's interfaces are left out.", "known_error": "It usually reads low, and it failed its check on films. For about 55 bulk oxide glasses at room temperature, it gave a median 0.8 of the measured value, and 0.65 to 1.1 for eight in ten. About a quarter of those were measured as diffusivities, which we multiplied by our own heat capacities. For 19 oxide and nitride films the median was 0.8 too, but that range was 0.5 to 1.6, and it predicted the changes between one laboratory's films no better than assuming none. In–Zn and In–Ga–Zn oxides read 0.45 to 0.75, and no oxide of Hf or Zr could be checked. Other temperatures are nearly unchecked, and the cold values can be much lower still, as Si₃N₄'s was at 100 K.", "numerical_tests": "In tests on three to fourteen oxide cells each, other k-points, a higher cutoff or HSE06 moved the value at 300 K by under 2%. Twice the atoms moved Al₂O₃'s by 2%, and SiO₂'s by −1 ± 8%. VASP's force constants, with our own sum, agreed within 3% in two cells.", "cautions": ["Some of these results are doubtful; see the notes after them."], "at_300_k_w_per_m_k": 0.986, "its_standard_error_over_the_cells": 0.02, "by_cell_at_300_k_w_per_m_k": {"1": 0.943, "2": 0.956, "3": 0.931, "4": 1.03, "5": 1.02, "6": 1.03}, "thermal_diffusivity_at_300_k_mm2_per_s": 0.393, "by_temperature_w_per_m_k": {"100 K": 0.449, "150 K": 0.649, "200 K": 0.797, "250 K": 0.906, "300 K": 0.986, "400 K": 1.09, "500 K": 1.15, "600 K": 1.18}, "notes_on_the_results": {"cautions": ["In cells 2, 4 and 5, some interpolated modes away from Γ are imaginary, and are left out.", "In cell 4, halving or doubling the Gaussian changes the value at 100 K by 12%."]}}, "minimum_thermal_conductivity": {"method": "Cahill and Pohl's formula, for comparison, with the speeds of sound from Voigt's averages of VASP's r²SCAN+rVV10 elastic constants. For those a learned potential proposed how the ions follow a strain.", "known_error": "For about 75 oxides and nitrides, the value at 300 K was a median 1.0 times the measured one, and 0.7 to 1.6 for eight in ten. Such cells' Young's moduli average about a fifth under the measured ones, so the speeds are probably a tenth low.", "longitudinal_and_transverse_speeds_km_per_s": [5.38, 2.85], "at_300_k_w_per_m_k": 1.0, "at_high_temperature_w_per_m_k": 1.2}, "thermodynamics": {"method": "Our harmonic sums over the same r²SCAN+rVV10 modes of our DFT code, at constant volume.", "known_error": "They weren't checked against measurements. They leave out anharmonicity, expansion, the glass transition and the configurational entropy.", "heat_capacity_j_per_g_k": {"100 K": 0.186, "150 K": 0.293, "200 K": 0.379, "250 K": 0.444, "300 K": 0.493, "400 K": 0.556, "500 K": 0.593, "600 K": 0.616}, "vibrational_entropy_at_300_k_j_per_k_and_mole_of_atoms": 18.0, "zero_point_energy_mev_per_atom": 74.0}, "vibrations": {"method": "Our sums over the same harmonic r²SCAN+rVV10 modes and Allen–Feldman diffusivities of our DFT code, with the cells pooled. A participation ratio is 1 where all atoms share a mode's energy equally.", "known_error": "They weren't checked against measurements. In four cells of various glasses, VASP's wavenumbers agreed within about 5 cm⁻¹ (root mean square). So small a cell describes the lowest band poorly, and overstates a localised mode's participation ratio.", "columns": ["per cent of the modes", "their mean diffusivity in mm²/s", "per cent of the conductivity at 300 K", "their mean participation ratio at Γ", "per cent of the infrared intensity at Γ, by the Born charges of every cell"], "by_wavenumber_per_cm": {"0 to 50": [1.3, 1.078, 4.9, 0.17, 0.0], "50 to 100": [5.6, 0.557, 10.8, 0.23, 0.6], "100 to 150": [7.3, 0.468, 11.6, 0.36, 1.4], "150 to 200": [8.5, 0.445, 12.5, 0.44, 3.0], "200 to 250": [8.7, 0.415, 11.4, 0.45, 4.6], "250 to 300": [8.5, 0.391, 10.1, 0.45, 8.1], "300 to 350": [7.8, 0.363, 8.1, 0.44, 9.2], "350 to 400": [6.9, 0.328, 6.1, 0.43, 7.2], "400 to 450": [7.1, 0.304, 5.4, 0.4, 10.0], "450 to 500": [6.8, 0.294, 4.6, 0.39, 11.0], "500 to 550": [6.3, 0.286, 3.8, 0.38, 10.8], "550 to 600": [5.4, 0.285, 3.0, 0.31, 9.7], "600 to 650": [5.0, 0.275, 2.4, 0.3, 8.2], "650 to 700": [3.6, 0.233, 1.3, 0.27, 6.4], "700 to 750": [1.7, 0.259, 0.6, 0.26, 2.1], "750 to 800": [2.4, 0.365, 1.1, 0.26, 1.8], "800 to 850": [2.5, 0.429, 1.2, 0.27, 1.8], "850 to 900": [2.1, 0.367, 0.7, 0.19, 1.8], "900 to 950": [1.6, 0.295, 0.4, 0.15, 1.4], "950 to 1000": [0.9, 0.18, 0.1, 0.1, 0.5]}}, "dielectric_response": {"method": "Perturbation theory in r²SCAN+rVV10 by our DFT code, on a shifted 2×2×2 mesh, with the ions' part from the harmonic modes at Γ. One soft mode can dominate that part in a cell, so these are medians over every cell.", "known_error": "These weren't themselves checked against measurements. In 356 oxide cells both constants were a median 2% above those of a method in VASP, whose static constant erred by about 25% against measured oxides. That one was 1.6 to 1.8 times too high for five of nine films with much La or Zr, and only 0.4 to 0.6 of the four highest measured constants, those of Nb₂O₅, SrTa₂O₆, LaLuO₃ and a bismuth borate.", "electronic_dielectric_constant": 5.2, "static_dielectric_constant": 27.0, "mean_born_charges_e": {"O": -2.62, "Ta": 6.52, "Ti": 5.29}}, "run_times": ["r²SCAN+rVV10 relaxation, perturbation theory with a field and Allen–Feldman sums in our DFT code, 6 runs (100 atoms): 367 to 648 s each on 16 vCPUs (AMD EPYC)."]}